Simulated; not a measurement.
{"formula": "Pd12Au3Sn", "space_group": "P4/mmm", "property": "Mössbauer parameters", "of": {"nucleus": "197Au"}, "method": {"name": "r²SCAN", "program": "dft", "known_error": "Those of linear gold(I) were 11 to 38% too small, and those of square-planar gold(III) up to 1.9 mm/s off, most of all where the measured one is near zero."}, "notes": ["Spin–orbit coupling is left out, which can move the gradients at and beside Au and Sn. In our tests it moved some heavy elements' by next to nothing, and Bi's in Bi₂Se₃ by over half."], "caution": "Some of these results are doubtful; see the notes after them.", "values": {"sites": {"Au1": {"isomer_shift_mm_per_s": null, "quadrupole_splitting_mm_per_s": -0.09, "Vzz_1e21_V_per_m2": -0.89, "asymmetry": 0, "Vzz_axis": "along c"}, "Au2": {"isomer_shift_mm_per_s": null, "quadrupole_splitting_mm_per_s": 0.08, "Vzz_1e21_V_per_m2": 0.79, "asymmetry": 0, "Vzz_axis": "along c"}}}, "structure": {"cell": {"a": 3.999, "c": 15.654}, "sites": [["Pd", "1a", 0, 0, 0], ["Pd", "1b", 0, 0, 0.5], ["Pd", "2g", 0, 0, 0.2493], ["Pd", "4i", 0, 0.5, 0.1247], ["Pd", "4i", 0, 0.5, 0.376], ["Au", "1c", 0.5, 0.5, 0], ["Au", "2h", 0.5, 0.5, 0.2498], ["Sn", "1d", 0.5, 0.5, 0.5]], "relaxed_in": "r²SCAN", "starting_structure": "a calculated one from the Alexandria database"}, "ground_state": {"method": "r²SCAN", "program": "dft", "energy_above_hull_meV_per_atom": 12, "magnetic_order": "none"}, "notes_on_the_results": {"notes": ["The parameters are for atoms at rest. Velocities are for the γ ray of 77.3 keV. The splitting has the sign of eQVzz, for the ground level's tabulated quadrupole moment Q of +547 mb (Stone, IAEA, INDC(NDS)-0833, 2021). A site's number counts its element's sites in the structure's order.", "At Au1 the isomer shift comes out as +0.93 mm/s.", "At Au2 the isomer shift comes out as +1.11 mm/s.", "At Au2, a coarser mesh of k-points changes the quadrupole splitting by 0.02 mm/s.", "By Löwdin's projections in the DFT code, Au1's d orbitals hold 9.72 electrons, and dxy + dx²−y² − (dxz + dyz)/2 − dz² is 0.00, with z along the axis of Vzz; Au2's d orbitals hold 9.70 electrons, and dxy + dx²−y² − (dxz + dyz)/2 − dz² is 0.00, with z along the axis of Vzz. These counts move charge from anions to cations, so they compare only between sites with like neighbours, and to about 0.03 electron. A positive imbalance makes Vzz more positive, but uneven p orbitals, which aren't counted, often outweigh it.", "The isomer shift is against a source in Pt, from the density at the nucleus by a straight line that is fitted to the measured shifts of 12 sites. It misses those by nearly a fifth of their range, so the shift isn't given as a value."]}, "run_times": {"this_property": ["r²SCAN single point with electric field gradients (16 atoms, 726 k-points): 77 s on 4 vCPUs (Intel Xeon).", "r²SCAN single point with electric field gradients on a coarser k-mesh as a check (16 atoms, 392 k-points): 87 s on 4 vCPUs (Intel Xeon).", "r²SCAN single point (16 atoms, 864 k-points): 59 s on 16 vCPUs (Intel Xeon).", "Together these used 27 vCPU-minutes."]}}